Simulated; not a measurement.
{"formula": "Tl2MnSnCl6", "space_group": "R-3", "property": "orbital make-up of the electronic states", "method": {"name": "r²SCAN+U+rVV10 (U = 1.7 eV on Mn), with Löwdin's projections of the states", "program": "our DFT code", "known_error": "In our tests on eleven compounds of Cr to Ni, VASP's U, which acts on other orbitals than our DFT code's, gave the d states 1 to 9 points more of the valence edge, in one made the lowest empty state another band's, and moved the d states' centre up by up to 0.4 eV and the anion's p down by up to 0.6 in the five where those were compared, while another choice of orbitals often changes a share by 10 to 60% of itself."}, "notes": ["Our DFT code projects the states on free atoms' orbitals, made orthogonal by Löwdin's method, and our own script averages over energy, so counts and shares are approximate.", "A shell's centre is the mean energy of the middle 80% of its filled states, over all its element's atoms, and its marks are the means around their 10% and 90% points. Its count includes its share of the bonds, so a formally empty shell has one too.", "Energies are from the valence-band top, and states are counted down to −12 eV, or −17 for Tl 6s, Tl 6p, Sn 5s, Sn 5p and Cl 3p. A shell may have gaps between its marks, so its centre is a mean and needn't be a level. Weight in a distant band can pull a mark far out, and the centre too.", "The U lowers the filled states of the shell that it acts on and raises the empty ones, so these figures depend on its size.", "The shares of the highest filled and the lowest empty state are means over any states that are degenerate with them. Those within 0.3 eV can differ, since a flatter band nearby can outweigh that state.", "The rest of the states lies in shells that aren't named, such as most elements' outer s, or in no orbital, as between the atoms. Most metals' empty p shells aren't projected on, so their neighbours' counts and shares take in part of that weight.", "These states are calculated without spin–orbit coupling, which would split Sn 5p and Tl 6p.", "The remaining notes are on the crystal's structure and ground state.", "In our tests on five chlorides and bromides, the gap in r²SCAN with a U was up to 1.5 eV too narrow.", "With spin–orbit coupling a gap in r²SCAN+U+rVV10 is usually too narrow, so it needn't be nearer the real one than the gap without.", "r²SCAN+U+rVV10 can choose the wrong magnetic order, or give one to a crystal that really has none."], "values": {"filled_shells": {"Tl 6s": {"electrons_per_atom": 2.0, "centre_eV": -4.0, "lower_mark_eV": -5.3, "upper_mark_eV": -1.5}, "Tl 6p": {"electrons_per_atom": 0.7, "centre_eV": null, "lower_mark_eV": null, "upper_mark_eV": -2.3}, "Mn 3d": {"electrons_per_atom": 5.2, "centre_eV": -3.41, "lower_mark_eV": -4.8, "upper_mark_eV": -1.4}, "Sn 5s": {"electrons_per_atom": 1.9, "centre_eV": -4.71, "lower_mark_eV": -7.9, "upper_mark_eV": -0.3}, "Sn 5p": {"electrons_per_atom": 1.3, "centre_eV": null, "lower_mark_eV": null, "upper_mark_eV": -2.3}, "Cl 3p": {"electrons_per_atom": 5.5, "centre_eV": -2.89, "lower_mark_eV": -4.8, "upper_mark_eV": -1.5}}, "shares_within_0.3_eV_of_the_valence_band_top_percent": {"Cl 3p": 56, "Sn 5s": 26, "Mn 3d": 14, "Sn 5p": 1, "the rest": 3}, "shares_within_0.3_eV_of_the_conduction_band_bottom_percent": {"Sn 5p": 38, "Tl 6p": 28, "Cl 3p": 9, "Mn 3d": 8, "Tl 6s": 2, "the rest": 15}, "shares_of_the_highest_filled_state_percent": {"Cl 3p": 58, "Sn 5s": 25, "Mn 3d": 12, "Sn 5p": 1, "the rest": 2}, "shares_of_the_lowest_empty_state_percent": {"Sn 5p": 35, "Tl 6p": 33, "Cl 3p": 7, "Mn 3d": 7, "Tl 6s": 2, "the rest": 16}}, "structure": {"cell": {"a": 7.49, "c": 17.22}, "sites": [["Tl", "6c", 0, 0, 0.2401], ["Mn", "3a", 0, 0, 0], ["Sn", "3b", 0, 0, 0.5], ["Cl", "18f", 0.0263, 0.437, 0.7499]], "relaxed_in": "r²SCAN+U+rVV10 (U = 1.7 eV on Mn)", "starting_structure": "a calculated one from the Alexandria database"}, "ground_state": {"method": "r²SCAN+U+rVV10", "program": "our DFT code", "energy_above_hull_meV_per_atom": 42, "magnetic_order": "antiferromagnetic"}, "notes_on_the_results": {"notes": ["Part of Tl 6p lies far down, among the s bands, which pull its lower mark down to −15.3 eV, and can pull its centre too, which comes out at −5.52 eV, so neither is given as a value.", "Part of Sn 5p lies far down, among the s bands, which pull its lower mark down to −15.2 eV, and can pull its centre too, which comes out at −5.80 eV, so neither is given as a value."]}, "run_times": {"this_property": ["Our DFT code, r²SCAN+U+rVV10 single point with density of states (20 atoms, 48 k-points, 405-point k-mesh for the density of states, spin-polarised): 2.6 min on 16 vCPUs (Intel Xeon)."]}}